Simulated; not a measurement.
{"formula": "Hg3HfSe2Cl6", "space_group": "P-3m1", "property": "effective masses", "method": {"name": "r²SCAN+rVV10 without spin–orbit coupling or phonons, as the bare bands' conductivity masses, averaged over each edge's carriers at 300 K", "program": "The DFT code and BoltzTraP2 26.3.1", "known_error": "In our tests against HSE06 with spin–orbit coupling, r²SCAN's mean masses were 8% off for the electrons of 12 semiconductors and 13% off for the holes of nine, which were mostly too light."}, "notes": ["A carrier's mass is the harmonic mean over directions.", "The distance to the next band is the least at one k-point, among the states within 0.1 eV of the edge.", "Spin–orbit coupling on its heavy atoms can change the masses markedly.", "The remaining notes are on the crystal's structure and ground state.", "The gap of a halide in r²SCAN+rVV10 is typically 25 to 35% too narrow, by our tests."], "values": {"electron_mass_mₑ": 0.97, "electron_masses_by_direction_mₑ": {"in the ab plane": 0.79, "along c": 1.8}, "electron_density_of_states_mass_mₑ": 2.1, "effective_density_of_conduction_states_at_300_K_per_cm3": 7.5e+19, "conduction_bottom_at": "L", "distance_to_the_next_conduction_band_eV": 0.41, "hole_mass_mₑ": 1.7, "hole_masses_by_direction_mₑ": {"in the ab plane": 1.8, "along c": 1.6}, "hole_density_of_states_mass_mₑ": 3.6, "effective_density_of_valence_states_at_300_K_per_cm3": 1.7e+20, "valence_top_at": "H", "distance_to_the_next_valence_band_eV": 0.0}, "structure": {"cell": {"a": 7.589, "c": 6.83}, "sites": [["Hg", "3e", 0.5, 0, 0], ["Hf", "1b", 0, 0, 0.5], ["Se", "2d", "1/3", "2/3", 0.183], ["Cl", "6i", 0.154, 0.846, 0.7023]], "relaxed_in": "r²SCAN+rVV10", "starting_structure": "a calculated one from the Alexandria database"}, "ground_state": {"method": "r²SCAN+rVV10", "program": "dft", "energy_above_hull_meV_per_atom": 11, "magnetic_order": "none"}, "notes_on_the_results": {"notes": ["The remaining notes are on the crystal's structure and ground state.", "The crystal lies 11 meV per atom above another structure of this formula, a measured one (COD 1534926) in space group P2_1/c."]}, "run_times": {"this_property": ["r²SCAN+rVV10 single point with band energies, 2 runs (12 atoms, 36 k-points): 21 s (bands at 10 k-points) and 31 s (bands at 27 k-points) on 4 vCPUs (Intel Xeon).", "r²SCAN+rVV10 single point with band energies, 4 runs (12 atoms, 36 k-points): from 8 s (bands at 257 k-points) to 20 s (bands at 320 k-points) on 16 vCPUs, summing to 54 s.", "BoltzTraP2, band interpolation and Boltzmann transport (12 atoms, 6 bands, 429 irreducible k-points): 9 s on 4 vCPUs (AMD EPYC).", "Together these used 18 vCPU-minutes."]}}